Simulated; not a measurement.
{"formula": "Sc2HfC2", "space_group": "R-3m", "property": "electron–phonon coupling and superconductivity", "method": {"name": "An attempt at harmonic phonons and their coupling to the electrons by linear response in r²SCAN, without spin–orbit coupling, and then at the isotropic Eliashberg equations, with an assumed μ* of 0.13, the conventional value (arXiv:cond-mat/9604124), which we take at the phonons' root mean square energy", "program": "dft", "known_error": "In our tests, several metals that have been made had an imaginary phonon in PBEsol, and of the 48 that didn't, three had one in r²SCAN."}, "notes": ["The DFT code relaxed the crystal again in r²SCAN, where its volume is the same. Linear response gave its harmonic phonons and their coupling to the electrons, on a mesh that stands for a supercell 17 Å wide. The electrons' smearing of 0.4 eV, with which the phonons were calculated, can hide a weak charge-density wave. For the sums over the Fermi surface, the phonons and their coupling were interpolated onto a much denser mesh."], "caution": "Some of these results are doubtful; see the notes after them.", "values": {"electron_phonon_coupling_lambda": null, "superconducting_temperature_K": null}, "structure": {"cell": {"a": 3.305, "c": 25.206}, "sites": [["Sc", "6c", 0, 0, 0.2324], ["Hf", "3a", 0, 0, 0], ["C", "6c", 0, 0, 0.3877]], "relaxed_in": "r²SCAN", "starting_structure": "a guess, made by putting other elements into another crystal's structure, and relaxing or resizing it with learned potentials"}, "ground_state": {"method": "r²SCAN", "program": "dft", "energy_above_hull_meV_per_atom": 7, "magnetic_order": "none"}, "notes_on_the_results": {"notes": ["No value is given. Its phonons are real at the calculated wavevectors but come out imaginary between them, as they do in a crystal that is nearly unstable, or on a mesh that is too coarse. One such is 1.7i meV, which may be a real instability or the interpolation's fault. There were 5 runs, in which the phonons' mesh, the k-points and the Fermi surface's mesh stood for supercells of the following widths. At 11, 34 and 91 Å, some phonons came out imaginary between the calculated wavevectors, and λ was 0.17. At 13, 38 and 102 Å, some phonons came out imaginary between the calculated wavevectors, and λ was 0.18. At 16, 32 and 95 Å, some phonons came out imaginary between the calculated wavevectors. At 17, 35 and 105 Å, some phonons came out imaginary between the calculated wavevectors, and λ was 0.18. At 21, 42 and 125 Å, some phonons came out imaginary between the calculated wavevectors. No larger mesh was tried, by our limits on a calculation's memory and time. The last run that gave numbers is the one at 17, 35 and 105 Å.", "The run's numbers follow all the same. They may be far off.", "Coupling: λ = 0.18, with 0.39 states per eV per atom at r²SCAN's Fermi level. The phonons that couple have a logarithmic mean of 28.5 meV and a root mean square of 43.2 meV, so λ⟨ω²⟩ = 340 meV². That product goes inversely as the mass of the atoms that move, so it weighs light atoms most, and compares the strength of scattering only between crystals of like masses. The highest phonon is 81.0 meV.", "Phonons under 31.7 meV give half of λ. By wavevector, the 32% of the zone that couples most strongly gives half. The three lowest of the 15 branches give 26%. By the atoms that move, Sc gives 0.07, Hf gives 0.04 and C gives 0.07.", "Transition: the isotropic Eliashberg equations give none down to 0.1 K with an assumed repulsion of μ* = 0.13, or even 0.10.", "The coupling makes the electrons 1 + λ = 1.18 times as heavy, and with that their heat capacity over the temperature is γ = 5.47 mJ/(mol K²) per formula unit. The bands alone give a plasma energy of E = 3.4 eV and a Fermi speed of v = 0.42 × 10⁶ m/s, in the mean over directions. With no isotropic transition, no gap, penetration depth or coherence length is given.", "With an eighth of the points on the mesh for the Fermi surface, λ comes out within 1%. The full mesh's density of states is within 3% of the converged one. These numbers are from the run at 17, 35 and 105 Å. At q = (0, 0, 1.5) and q = (0.5, 0, 0.5) in the reciprocal axes of the cell that is given, where a distortion would double the primitive cell, the phonons are merely interpolated, so an instability there could be missed. The usual correction of the interpolated phonons, from a finer mesh of k-points, couldn't be had, so they are interpolated plainly, which can put λ a fifth or more off."]}, "run_times": {"this_property": ["r²SCAN single point, 2 runs (5 atoms): 5 s (121 k-points) and 14 s (1,250 k-points) on 4 vCPUs (Intel Xeon).", "r²SCAN relaxation (5 atoms, 578 k-points, 5 steps): 15 s on 4 vCPUs (Intel Xeon).", "r²SCAN DFPT electron–phonon coupling with its ground state, Boltzmann resistivity and Eliashberg equations (5 atoms, 432 k-points, 16-point q-mesh, 8,192-point fine k- and q-mesh): 18 min on 16 vCPUs (Intel Xeon).", "r²SCAN DFPT electron–phonon coupling with its ground state, Boltzmann resistivity and Eliashberg equations, 2 runs (5 atoms): 18 min (675 k-points, 25-point q-mesh, 12,800-point fine k- and q-mesh) and 25 min (512 k-points, 64-point q-mesh, 13,824-point fine k- and q-mesh) on 60 vCPUs (Intel Xeon).", "r²SCAN DFPT electron–phonon coupling with its ground state, Boltzmann resistivity and Eliashberg equations, completed despite an imaginary phonon, 2 runs (5 atoms): 46 min (392 k-points, 49-point q-mesh, 10,584-point fine k- and q-mesh) and 64 min (800 k-points, 100-point q-mesh, 21,600-point fine k- and q-mesh) on 60 vCPUs (Intel Xeon).", "Together these used 157 vCPU-hours."]}}